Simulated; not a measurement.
{"formula": "UCu5", "space_group": "F-43m", "property": "Bader charges", "method": {"name": "r²SCAN, with Bader's analysis of the density", "program": "our DFT code", "known_error": "In our tests on over 100 crystals, our DFT code's and VASP's mean charges of an element differed by 0.01 e in the median, and by about 0.3 e at most, in perchlorates, where our DFT code's match a calculation with all the electrons."}, "notes": ["Sites are numbered by element in the order of the structure's list, and are given only where an element's atoms differ by 0.05 e or more.", "A Bader charge is not an oxidation state: in a salt it's usually smaller, and in an alloy it also counts how the atoms share the space.", "Our own script averages the atoms' charges, and gives any maximum of the density on a bond between two like atoms of a non-metal or metalloid to those atoms.", "Electrons between the atoms, as in an electride, count as an atom's unless the density has a maximum there.", "The values leave out spin–orbit coupling.", "The remaining notes are on the crystal's structure and ground state.", "A partly filled 5f shell has several states in r²SCAN, and a calculation can end in one that is up to 0.1 eV per atom above the lowest, with another gap and another ranking of the magnetic orders. In our tests, r²SCAN's volumes for metals with moments on uranium ran from 4% too small to 7% too large.", "DFT can miss strong correlation in the 5f bands of uranium, so the real states at the Fermi level may be quite different.", "r²SCAN can give a metal moments that are too large, or that the real one lacks, and can choose the wrong order."], "caution": "The crystal's structure or ground state is in some doubt; see the notes after the results.", "structure": {"cell": {"a": 7.017}, "sites": [["U", "4a", 0, 0, 0], ["Cu", "4c", 0.25, 0.25, 0.25], ["Cu", "16e", 0.6235, 0.6235, 0.6235]], "relaxed_in": "r²SCAN", "starting_structure": "a calculated one from the Materials Project"}, "values": {"mean_charges_e": {"U": 1.39, "Cu": -0.28}, "charges_of_unlike_sites_e": {"Cu1": -0.23, "Cu2": -0.29}, "mean_basin_volumes_Å3": {"U": 19.6, "Cu": 13.4}}, "ground_state": {"method": "r²SCAN", "program": "our DFT code", "energy_above_hull_meV_per_atom": 22, "magnetic_order": "antiferromagnetic"}, "notes_on_the_results": {"notes": ["The remaining notes are on the crystal's structure and ground state.", "The ground state's moments on uranium are the spins alone, without the orbital moments that spin–orbit coupling brings. The real moments on uranium, and their order, may be quite different, and in many such metals they vanish."]}, "run_times": {"this_property": ["Our DFT code, r²SCAN single point with Bader charges (24 atoms, 256 k-points, spin-polarised): 4.2 min on 16 vCPUs (AMD EPYC)."]}}